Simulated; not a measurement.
{"formula": "NiAlCrO4", "space_group": "P4_1", "property": "band gap", "method": {"name": "HSE06, without phonons or spin–orbit coupling", "program": "dft", "known_error": "In our tests on 44 magnetic insulators of 3d metals, HSE06 missed the measured gap, mostly an edge of absorption, by 0.7 eV on average, and was usually too wide."}, "notes": ["The least direct gap is taken within one spin.", "HSE06's band edges were sought on its k-mesh, at points where the ground state's bands lie at or near their edges, and where its own levels pointed to a narrower gap. So a place that symmetry doesn't fix is usually taken from those bands, and is only rough.", "Excitations within a partly filled d shell can absorb light far below this gap.", "Coordinates of k are in the reciprocal axes of the conventional cell.", "The remaining notes are on the crystal's structure and ground state.", "r²SCAN+U can choose the wrong magnetic order, or give one to a crystal that really has none.", "With a U, an order of the d orbitals can distort a crystal far more than it really does."], "structure": {"cell": {"a": 5.771, "c": 8.297}, "sites": [["Ni", "4a", 0.2389, 0.2565, 0], ["Al", "4a", 0.2579, 0.5101, 0.3772], ["Cr", "4a", 0.0104, 0.7411, 0.1193], ["O", "4a", 0.0277, 0.2689, 0.3805], ["O", "4a", 0.035, 0.7528, 0.3581], ["O", "4a", 0.2487, 0.4871, 0.6084], ["O", "4a", 0.2729, 0.5197, 0.1481]], "relaxed_in": "r²SCAN+U (U = 2.4 eV on Ni and 1 eV on Cr)", "starting_structure": "a calculated one from the Open Quantum Materials Database"}, "values": {"band_gap_eV": 3.92, "gap_type": "indirect", "valence_top_at": "X", "conduction_bottom_at": "Γ", "least_direct_gap_eV": 3.98, "least_direct_gap_at": "near k = (0.25, 0.25, 0)", "sizes_of_the_largest_moments_within_atomic_spheres_μB": {"Cr": 2.46, "Ni": 1.68}}, "ground_state": {"method": "r²SCAN+U", "program": "dft", "energy_above_hull_meV_per_atom": 35, "band_gap_eV": 2.7, "magnetic_order": "ferrimagnetic"}, "notes_on_the_results": {"notes": ["Both edges belong to the majority spin.", "The remaining notes are on the crystal's structure and ground state.", "The crystal's relaxation began in space group P4_122 with 28 atoms in the primitive cell, and didn't keep that symmetry."]}, "run_times": {"this_property": ["HSE06 single point with band energies (28 atoms, 32 k-points, bands at 1 k-point, spin-polarised): 99 s on 16 vCPUs (AMD EPYC)."]}}